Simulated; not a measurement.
{"formula": "SrHI3O9", "space_group": "P2_1/c", "property": "relaxed structure and ground state", "method": {"name": "vdW-DF-cx", "program": "VASP 6.6.1", "in_general": "The crystal is relaxed with density functional theory in VASP, a plane-wave PAW code, using vdW-DF-cx, a nonlocal van der Waals functional, with spin. DFT starts from a learned potential's guess (PET-MAD or PET-OMat) where that lies near the starting structure, and from the starting structure too where the guess goes far. A few collinear magnetic orders are tried wherever a moment survives, and the relaxation keeps the starting symmetry unless such an order lowers it. All this is at 0 K, for perfectly ordered crystals, without zero-point energy, spin–orbit coupling or a Hubbard U. VASP gives the energies, forces and stresses, and our own optimiser moves the atoms and the cell, with the stress corrected for the finite cutoff."}, "structure": {"cell": {"a": 7.007, "b": 15.892, "c": 7.278, "beta": 93.5}, "sites": [["Sr", "4e", 0.2427, 0.0423, 0.3825], ["H", "4e", 0.0454, 0.6302, 0.8047], ["I", "4e", 0.1489, 0.2302, 0.0353], ["I", "4e", 0.2671, 0.5264, 0.3861], ["I", "4e", 0.3816, 0.6869, 0.855], ["O", "4e", 0.1143, 0.5173, 0.1752], ["O", "4e", 0.1389, 0.185, 0.2715], ["O", "4e", 0.1591, 0.1616, 0.6274], ["O", "4e", 0.1713, 0.0575, 0.0243], ["O", "4e", 0.1728, 0.6111, 0.7571], ["O", "4e", 0.2152, 0.7423, 0.4611], ["O", "4e", 0.4137, 0.2182, 0.0189], ["O", "4e", 0.4419, 0.6152, 0.0439], ["O", "4e", 0.4811, 0.0263, 0.8056]], "relaxed_in": "vdW-DF-cx", "starting_structure": "a calculated one from the Open Quantum Materials Database", "before_relaxation": {"space_group": "P2_1/c", "cell": {"a": 6.987, "b": 15.782, "c": 7.273, "beta": 93.35}, "sites": [["Sr", "4e", 0.2431, 0.0421, 0.3818], ["H", "4e", 0.044, 0.6308, 0.8079], ["I", "4e", 0.1469, 0.2299, 0.0326], ["I", "4e", 0.2676, 0.5269, 0.3857], ["I", "4e", 0.3812, 0.6879, 0.8569], ["O", "4e", 0.1152, 0.5178, 0.1747], ["O", "4e", 0.1366, 0.1853, 0.27], ["O", "4e", 0.1562, 0.1611, 0.6247], ["O", "4e", 0.1704, 0.0576, 0.0233], ["O", "4e", 0.1725, 0.6124, 0.7589], ["O", "4e", 0.215, 0.7399, 0.4627], ["O", "4e", 0.4126, 0.218, 0.0163], ["O", "4e", 0.4408, 0.6156, 0.046], ["O", "4e", 0.4823, 0.0265, 0.8063]]}}, "values": {"volume_Å3_per_atom": 14.44, "density_g_per_cm3": 5.04, "formation_energy_eV_per_atom": -0.949, "band_gap_eV": 3.02, "least_direct_gap_eV": 3.02, "magnetic_order": "none"}, "notes_on_the_results": {"notes": ["Relaxed SrHI₂O₆(IO₃): space group P2_1/c, 56 atoms in the primitive cell, 14.44 Å³ per atom, 5.04 g/cm³", "Neighbours: Sr has 9 O (8 at 2.50 to 2.69 and 1 at 3.06 Å) [1 more O at 3.42 Å]. H has 1 O at 1.02 Å, and faces 1 O at 1.62 Å (O–H···O 178°). I1 and I3 have 4 O (3 at 1.82 to 1.99 and 1 at 2.24 to 2.34 Å). I2 has 3 O (2 at 1.82 and 1 at 1.84 Å) [IO₃ trigonal pyramid]. O1 has 1 I at 1.82 Å and 2 Sr at 2.54 and 2.55 Å. O2 has 2 I at 1.87 and 2.34 Å and 1 Sr at 2.50 Å. O3 has 1 H at 1.62 Å on another atom, 1 I at 1.84 Å and 1 Sr at 2.69 Å. O4 and O9 have 1 I at 1.82 to 1.84 Å and 1 Sr at 2.64 to 2.67 Å. O5 has 1 H at 1.02 Å, 1 I at 1.99 Å and 1 Sr at 2.64 Å. O6 has 1 I at 1.82 Å. O7 has 2 I at 1.88 and 2.24 Å (121° apart). O8 has 1 I at 1.82 Å and 2 Sr at 2.52 and 3.06 Å.", "Formation energy: −0.949 eV per atom, from fcc Sr (space group Fm-3m), H₂ molecules, solid I₂ (space group Cmce) and O₂ molecules.", "Magnetism: no moments survive from a start with parallel spins.", "Band gap (vdW-DF-cx): 3.02 eV, direct, at the zone-boundary point k = (0.5, 0, 0). Here k is in the reciprocal axes of the conventional cell."]}, "run_times": {"this_calculation": ["The learned potential PET-MAD, first guess at the structure, which DFT may not use (56 atoms): 27 s on 4 vCPUs (AMD EPYC).", "VASP, vdW-DF-cx single point, 2 runs (56 atoms): 7.9 min (8 k-points, spin-polarised, light settings) and 11 min (24 k-points) on 32 vCPUs (AMD EPYC).", "The learned potential PET-OMat, finite-difference Hessian to precondition DFT's relaxation (56 atoms): 21 s on 4 vCPUs (AMD EPYC).", "VASP, vdW-DF-cx relaxation (56 atoms, 8 k-points, 4 steps): 15 min on 32 vCPUs (AMD EPYC).", "VASP, vdW-DF-cx single point with band energies (56 atoms, 16 k-points, bands at 61 k-points): 27 min on 32 vCPUs (Intel Xeon).", "Together these used 32 vCPU-hours."]}}